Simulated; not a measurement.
{"formula": "MnRhSb", "space_group": "F-43m", "property": "Mössbauer parameters", "of": {"nucleus": "121Sb"}, "method": {"name": "r²SCAN", "program": "dft", "known_error": "In our tests its isomer shifts missed 16 measured ones by 0.5 mm/s on average, and its quadrupole couplings missed 83 measured ones of various elements, three of them Sb's, by 10% in the median."}, "notes": ["The parameters are for atoms at rest. Velocities are for the γ ray of 37.13 keV.", "The hyperfine field rests on the calculated magnetic order, leaves out its orbital and dipolar parts, and isn't given as a value. At Sb in Pd₂MnSb it was 15% too large (Phys. Rev. C 13, OSTI 7362589).", "The isomer shift is against InSb, from the density at the nucleus by a straight line that is fitted to the measured shifts of 16 sites. In our tests that line put InSb itself at +0.47 mm/s, and not at zero. How well it ranks similar crystals hasn't been tested.", "The values leave out spin–orbit coupling.", "The remaining notes are on the crystal's structure and ground state.", "A real form can lie above another if it is made at high pressure or temperature. DFT can also misrank two forms, as r²SCAN puts rutile above anatase, and hcp Co above bcc.", "r²SCAN can give a metal moments that are too large, or that the real one lacks, and can choose the wrong order.", "r²SCAN's large moments on Mn made several metals' volumes over 5% too large in our tests."], "caution": "The crystal's structure or ground state is in some doubt; see the notes after the results.", "structure": {"cell": {"a": 6.101}, "sites": [["Mn", "4a", 0, 0, 0], ["Rh", "4c", 0.25, 0.25, 0.25], ["Sb", "4b", 0.5, 0.5, 0.5]], "relaxed_in": "r²SCAN", "starting_structure": "a measured one from the Crystallography Open Database"}, "values": {"sites": {"Sb": {"isomer_shift_mm_per_s": 1.91, "quadrupole_coupling_mm_per_s": 0, "contact_hyperfine_field_T": null}}}, "ground_state": {"method": "r²SCAN", "program": "dft", "energy_above_hull_meV_per_atom": 27, "magnetic_order": "ferromagnetic", "kind_of_order_is_decided_in_this_method": false}, "notes_on_the_results": {"notes": ["At Sb the calculation gives a contact hyperfine field of +7.9 T, counted as positive along the crystal's net spin moment.", "By Löwdin's projections, Sb's valence shell holds 1.62 s and 3.65 p electrons. These counts move charge from anions to cations, so they compare only between sites with like neighbours, and to about 0.03 electron. In a few test crystals an s electron was worth about −19 mm/s of shift, and a p electron +1.", "The remaining notes are on the crystal's structure and ground state.", "The crystal lies 27 meV per atom above another structure of this formula, one built by analogy with a form of MnCoSb, in space group Fm-3m.", "The magnetic order is undecided, since the lowest states are too close to rank with confidence."]}, "run_times": {"this_property": ["r²SCAN single point with electric field gradients (3 atoms, 26×26×26 k-mesh, spin-polarised): 41 s on 16 vCPUs (AMD EPYC).", "r²SCAN single point with electric field gradients (3 atoms, 19×19×19 k-mesh, spin-polarised): 48 s on 4 vCPUs (AMD EPYC).", "r²SCAN single point (3 atoms, 16×16×16 k-mesh, spin-polarised): 35 s on 4 vCPUs (AMD EPYC).", "Together these used 16 vCPU-minutes."]}}